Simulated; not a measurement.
{"formula": "HoFeO3", "space_group": "Pnma", "property": "orbital make-up of the electronic states", "method": {"name": "r²SCAN+U (U = 2.5 eV on Fe), with Löwdin's projections of the states", "program": "our DFT code", "known_error": "In our tests on eleven compounds of Cr to Ni, VASP's U, which acts on other orbitals than our DFT code's, gave the d states 1 to 9 points more of the valence edge, in one made the lowest empty state another band's, and moved the d states' centre up by up to 0.4 eV and the anion's p down by up to 0.6 in the five where those were compared, while another choice of orbitals often changes a share by 10 to 60% of itself."}, "notes": ["Our DFT code projects the states on free atoms' orbitals, made orthogonal by Löwdin's method, and our own script averages over energy, so counts and shares are approximate.", "A shell's centre is the mean energy of the middle 80% of its filled states, over all its element's atoms, and its marks are the means around their 10% and 90% points. Its count includes its share of the bonds, so a formally empty shell has one too.", "What a shell has below the lowest energy that is counted, as in the 2s bands of N, O and F, is left out, so its count can be short.", "Energies are from the valence-band top, and states are counted down to −12 eV. A shell may have gaps between its marks, so its centre is a mean and needn't be a level. Weight in a distant band can pull a mark far out, and the centre too.", "The U lowers the filled states of the shell that it acts on and raises the empty ones, so these figures depend on its size.", "The shares of the highest filled and the lowest empty state are means over any states that are degenerate with them. Those within 0.3 eV can differ, since a flatter band nearby can outweigh that state.", "The rest of the states lies in shells that aren't named, such as most elements' outer s, or in no orbital, as between the atoms. Most metals' empty p shells aren't projected on, so their neighbours' counts and shares take in part of that weight.", "The d shell of Ho is wide enough to take in part of the neighbours' states, so its weight in the filled states can be too high.", "The remaining notes are on the crystal's structure and ground state.", "Ho is calculated as trivalent, with its 4f electrons held in the core, so their moment and levels are left out. Its PAW file is pslibrary's, regenerated with an added f projector that was set by agreement with VASP.", "In our tests on oxides, the gap in r²SCAN with a U missed measured ones by 0.5 eV on average, and was about as often too wide as too narrow.", "r²SCAN+U can choose the wrong magnetic order, or give one to a crystal that really has none."], "values": {"filled_shells": {"Ho 5d": {"electrons_per_atom": 1.2, "centre_eV": -3.15, "lower_mark_eV": -5.4, "upper_mark_eV": -1.4}, "Fe 3d": {"electrons_per_atom": 5.7, "centre_eV": -5.44, "lower_mark_eV": -6.5, "upper_mark_eV": -1.5}, "O 2p": {"electrons_per_atom": 5.1, "centre_eV": -2.51, "lower_mark_eV": -5.1, "upper_mark_eV": -0.7}}, "shares_within_0.3_eV_of_the_valence_band_top_percent": {"O 2p": 75, "Fe 3d": 19, "Ho 5d": 2, "the rest": 4}, "shares_within_0.3_eV_of_the_conduction_band_bottom_percent": {"Fe 3d": 88, "O 2p": 8, "Ho 5d": 2, "the rest": 1}, "shares_of_the_highest_filled_state_percent": {"O 2p": 76, "Fe 3d": 18, "Ho 5d": 2, "the rest": 4}, "shares_of_the_lowest_empty_state_percent": {"Fe 3d": 86, "Ho 5d": 7, "O 2p": 6, "the rest": 2}}, "structure": {"cell": {"a": 5.587, "b": 7.601, "c": 5.25}, "sites": [["Ho", "4c", 0.0707, 0.25, 0.4795], ["Fe", "4a", 0, 0, 0], ["O", "4c", 0.4574, 0.25, 0.6166], ["O", "8d", 0.1948, 0.5597, 0.6917]], "relaxed_in": "r²SCAN+U (U = 2.5 eV on Fe)", "starting_structure": "a measured one from the Crystallography Open Database"}, "ground_state": {"method": "r²SCAN+U", "program": "our DFT code", "energy_above_hull_meV_per_atom": 0, "magnetic_order_without_4f_moments": "antiferromagnetic"}, "run_times": {"this_property": ["Our DFT code, r²SCAN+U single point with density of states (20 atoms, 100 k-points, 880-point k-mesh for the density of states, spin-polarised): 91 s on 16 vCPUs (AMD EPYC)."]}}